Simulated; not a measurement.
{"material": "amorphous SiO₂/largely crystalline HfO₂ with an oxide layer of 50% In and 50% Mo", "family": "dipole layers between amorphous silica and largely crystalline hafnia", "design": {"dopant": "Mo", "codopant": "In", "share": 50}, "added_cations_1e14_per_cm2": {"In": 3.63, "Mo": 3.63}, "method": "Learned potentials made this structure. NEP89 quenched the two films, and PET-MAD relaxed them, and then, with every mass set to 25 u, melted the middle of the stack at 5000 K, held it at 3200 K for 4.5 ps, cooled it to 1400 K in 9 ps and then to 100 K, and relaxed it. r²SCAN at 500 eV (PAW, Γ point, dipole correction) then relaxed it for up to 12 steps, towards 0.12 eV/Å. Atoms tagged 0 stayed where the potentials put them, and those tagged 2 moved as one body. The undoped stacks' and crystalline oxides' values were calculated beforehand in the DFT code, with the same PAW files. A threshold shift is the vacuum step of a blank, which is the same stack with a layer of HfO₂, less this stack's.", "check_against_measurements": "This method missed its check: for six elements, differences between mean shifts were 0.32 V off, where 0.25 was allowed and predicting no change gives 0.44. That supports a large change's direction, and not its size. The other quantities are unchecked. No measured shift was compared for In. No measured shift was compared for Mo.", "limits": "There is no silicon channel, gate metal or fixed charge, and the layer was put at the interface by hand. The potentials have no explicit long-range electrostatics. PET-MAD's energies favour large dipoles more than r²SCAN's do, so it probably exaggerates differences between layers. The slab's free faces can set its gap. The melt's height is fixed by an assumed volume for each oxide, which the added thickness mostly repeats.", "note": "This is one small glass. Its step scatters from glass to glass by 0.6 to 1.2 V, depending on the layer, so only the mean of many is a prediction. A state's shares are as the DFT code divides it among the atoms, and another division would give other shares.", "zero_of_the_shifts": "The blank only adds HfO₂ to HfO₂, which should shift nothing, yet its vacuum step lies 0.26 ± 0.05 V from that of the stack with no layer, for an unknown cause. So the zero of these shifts is unsure by about that much, and those from the blank were mostly more negative than the measured ones. This layer's mean shift is negative from the blank and positive from the stack with no layer, so the calculation doesn't show which way it moves a threshold.", "threshold_shift_of_all_cells_V": {"mean": -0.236, "standard_error": 0.079, "cells": 126, "mean_from_the_stack_with_no_layer": 0.022}, "r2SCAN": {"vacuum_step_hafnia_less_silica_eV": -0.903, "slab_gap_eV": 1.961, "highest_filled_state_shares": {"Si": 0.0, "O": 0.71, "Hf": 0.02, "Mo": 0.01, "In": 0.26}, "lowest_empty_state_shares": {"Si": 0.0, "O": 0.42, "Hf": 0.03, "Mo": 0.33, "In": 0.22}, "threshold_shift_V": -0.605, "largest_force_left_eV_per_angstrom": 0.17, "dopants": {"In": {"effective_coordination_number": 4.67, "oxygen_bond_angstrom": 2.216, "share_of_its_oxygens_on_Si": 0.0, "share_of_its_oxygens_on_Hf": 0.7}, "Mo": {"effective_coordination_number": 3.81, "oxygen_bond_angstrom": 1.764, "share_of_its_oxygens_on_Si": 0.12, "share_of_its_oxygens_on_Hf": 0.31}}, "Si_O_Si_bridges": 47, "oxygens_on_one_Si": 2, "O_O_bonds": 1}, "structure_from_the_learned_potentials": {"cell_angstrom": [10.5, 10.5, 30.0], "elements": "Si O O O O O O Si O Si O O Si O Si Si O O O O O O O Si O Si Si Si O Si O O Si O Si O O O Si Si O O O O O O Si Si O O O O O O Si Si O O O O O Si Si O O O O Si O Si O Si O Hf Hf O Hf Hf Hf O O Hf Hf O O Hf Hf O Hf O O O O O O O Hf O Hf Hf O O O Hf O O O O O O Hf O O Hf O O O Hf O O O Hf O O O Hf O Hf O O O O O O O Hf Hf O Hf Hf O O O O O O O O O Mo In O In O O O O O Mo O O In O Mo O Mo O O O In", "tags": "00010101010100010110011010101001110000010110100111100011001011001011111012222121222122121121212221111221221122111111122222211221112121211221211111111111111111111111111111", "positions_angstrom": [[4.192, 7.309, 6.256], [10.113, 2.678, 6.932], [5.676, 0.878, 5.134], [4.43, 4.476, 12.108], [7.445, 2.252, 6.639], [4.238, 7.164, 12.18], [2.158, 2.069, 6.41], [5.407, 8.22, 11.742], [2.629, 6.923, 6.028], [1.117, 2.874, 13.503], [1.363, 6.406, 8.356], [2.548, 5.707, 10.718], [7.486, 5.762, 8.59], [6.693, 7.176, 8.477], [5.198, 10.013, 5.953], [8.17, 0.357, 9.772], [8.448, 8.192, 6.389], [7.736, 5.606, 10.182], [9.133, 7.879, 11.183], [10.499, 6.681, 5.988], [5.989, 3.708, 5.266], [3.135, 2.85, 10.615], [1.127, 7.903, 10.372], [3.377, 1.341, 7.206], [0.542, 9.666, 12.175], [1.363, 6.176, 6.728], [0.119, 0.644, 11.624], [5.959, 2.256, 6.016], [5.399, 9.686, 12.409], [1.162, 3.162, 7.092], [6.44, 9.789, 6.974], [8.789, 5.641, 12.517], [1.288, 6.341, 9.945], [9.157, 0.356, 11.04], [8.837, 1.728, 7.236], [5.156, 6.067, 5.896], [8.263, 9.516, 8.792], [6.666, 4.734, 7.636], [5.213, 7.354, 9.094], [10.4, 5.544, 12.296], [4.788, 8.552, 5.349], [4.956, 1.812, 12.112], [4.918, 5.976, 9.909], [4.737, 2.256, 7.116], [6.726, 0.557, 10.524], [1.644, 3.34, 8.647], [6.424, 5.077, 6.042], [6.047, 0.629, 12.012], [7.101, 1.003, 13.205], [3.638, 0.96, 18.94], [5.452, 6.056, 16.192], [8.926, 6.031, 7.906], [8.643, 1.626, 8.844], [3.774, 10.405, 6.622], [3.837, 2.96, 12.048], [8.086, 6.629, 11.421], [4.245, 7.67, 7.853], [7.83, 5.786, 5.541], [5.173, 8.552, 10.161], [1.404, 4.589, 6.405], [0.512, 7.006, 12.762], [0.176, 8.177, 11.654], [8.938, 6.659, 6.396], [8.978, 0.225, 6.624], [0.598, 4.329, 13.048], [2.813, 1.052, 8.703], [0.094, 5.468, 10.656], [2.105, 2.138, 9.644], [0.986, 1.298, 10.432], [4.04, 5.81, 11.276], [6.767, 7.372, 11.964], [8.029, 9.513, 7.182], [7.785, 6.888, 20.973], [9.553, 1.469, 24.44], [4.305, 9.302, 23.339], [0.806, 7.863, 24.863], [6.054, 1.467, 24.44], [4.34, 2.934, 19.54], [9.553, 6.718, 24.439], [0.918, 6.818, 20.634], [2.555, 8.186, 23.046], [7.803, 9.305, 23.342], [2.554, 6.715, 24.436], [4.308, 4.364, 21.201], [0.801, 5.422, 24.805], [0.804, 4.052, 23.337], [9.554, 5.765, 20.798], [7.799, 5.425, 24.812], [2.705, 0.329, 20.683], [6.072, 7.117, 19.139], [7.805, 2.617, 24.866], [2.538, 3.967, 19.348], [6.054, 2.938, 23.05], [0.974, 2.742, 15.095], [7.805, 7.866, 24.866], [4.303, 7.863, 24.865], [7.802, 4.055, 23.34], [1.315, 1.937, 17.86], [7.748, 8.368, 19.538], [4.976, 0.824, 17.347], [7.827, 1.686, 21.044], [2.554, 2.935, 23.045], [4.302, 2.614, 24.864], [4.404, 8.361, 19.419], [7.799, 0.176, 24.815], [9.542, 0.216, 22.855], [6.091, 9.669, 19.134], [4.606, 0.57, 15.384], [0.806, 2.614, 24.864], [2.549, 0.211, 22.854], [2.586, 5.532, 20.708], [7.883, 9.553, 21.188], [0.514, 5.311, 16.994], [7.777, 3.084, 19.491], [3.341, 0.493, 16.172], [0.987, 1.546, 20.71], [2.694, 2.712, 13.162], [0.804, 9.302, 23.338], [9.553, 8.19, 23.051], [6.049, 0.215, 22.854], [0.801, 0.173, 24.807], [4.304, 4.053, 23.337], [2.55, 5.461, 22.853], [4.218, 1.712, 21.164], [7.796, 4.111, 17.411], [6.054, 6.715, 24.439], [6.048, 5.464, 22.853], [5.996, 5.743, 20.72], [9.441, 1.952, 19.228], [2.933, 6.504, 18.574], [4.304, 0.172, 24.81], [5.954, 3.43, 14.75], [6.055, 8.188, 23.051], [6.17, 1.862, 19.036], [9.542, 5.465, 22.854], [0.665, 3.048, 19.45], [9.492, 0.52, 20.736], [9.554, 2.939, 23.051], [2.554, 1.466, 24.437], [0.608, 8.463, 19.468], [4.304, 5.421, 24.809], [2.714, 6.61, 15.645], [7.785, 4.373, 21.119], [0.757, 4.342, 21.204], [0.722, 9.582, 21.178], [4.323, 9.517, 21.146], [9.464, 9.643, 19.192], [4.185, 6.855, 20.811], [9.435, 1.35, 16.598], [0.583, 1.371, 16.303], [9.007, 5.724, 17.521], [6.848, 1.317, 16.305], [6.054, 0.541, 20.795], [6.24, 8.373, 14.905], [7.762, 7.554, 17.137], [2.497, 9.168, 19.324], [4.446, 2.821, 17.375], [5.892, 4.372, 19.227], [6.057, 7.696, 16.432], [9.44, 7.088, 19.092], [0.964, 8.044, 17.357], [2.786, 9.313, 14.605], [8.614, 2.903, 14.642], [7.126, 2.114, 14.722], [0.222, 1.688, 12.845], [1.843, 6.535, 17.103], [0.897, 10.272, 15.702], [4.761, 8.708, 17.245], [9.598, 4.462, 19.248], [5.838, 4.148, 16.824]]}, "structure_after_r2SCAN": {"cell_angstrom": [10.5, 10.5, 30.0], "elements": "Si O O O O O O Si O Si O O Si O Si Si O O O O O O O Si O Si Si Si O Si O O Si O Si O O O Si Si O O O O O O Si Si O O O O O O Si Si O O O O O Si Si O O O O Si O Si O Si O Hf Hf O Hf Hf Hf O O Hf Hf O O Hf Hf O Hf O O O O O O O Hf O Hf Hf O O O Hf O O O O O O Hf O O Hf O O O Hf O O O Hf O O O Hf O Hf O O O O O O O Hf Hf O Hf Hf O O O O O O O O O Mo In O In O O O O O Mo O O In O Mo O Mo O O O In", "tags": "00010101010100010110011010101001110000010110100111100011001011001011111012222121222122121121212221111221221122111111122222211221112121211221211111111111111111111111111111", "positions_angstrom": [[4.192, 7.309, 6.256], [10.113, 2.678, 6.932], [5.676, 0.878, 5.134], [4.48, 4.478, 12.105], [7.445, 2.252, 6.639], [4.236, 7.164, 12.167], [2.158, 2.069, 6.41], [5.415, 8.213, 11.741], [2.629, 6.923, 6.028], [1.181, 2.829, 13.544], [1.363, 6.406, 8.356], [2.561, 5.665, 10.72], [7.486, 5.762, 8.59], [6.693, 7.176, 8.477], [5.198, 10.013, 5.953], [8.218, 0.352, 9.792], [8.448, 8.192, 6.389], [7.744, 5.601, 10.179], [9.145, 7.852, 11.217], [10.499, 6.681, 5.988], [5.989, 3.708, 5.266], [3.269, 2.863, 10.538], [1.132, 7.849, 10.389], [3.377, 1.341, 7.206], [0.59, 9.611, 12.182], [1.363, 6.176, 6.728], [0.206, 0.61, 11.667], [5.959, 2.256, 6.016], [5.426, 9.664, 12.441], [1.162, 3.162, 7.092], [6.44, 9.789, 6.974], [8.787, 5.595, 12.516], [1.296, 6.295, 9.948], [9.264, 0.358, 11.013], [8.837, 1.728, 7.236], [5.156, 6.067, 5.896], [8.263, 9.516, 8.792], [6.666, 4.734, 7.636], [5.213, 7.354, 9.094], [10.399, 5.475, 12.294], [4.788, 8.552, 5.349], [5.019, 1.811, 12.126], [4.917, 5.976, 9.902], [4.737, 2.256, 7.116], [6.807, 0.538, 10.605], [1.644, 3.34, 8.647], [6.424, 5.077, 6.042], [6.098, 0.612, 12.08], [7.11, 0.937, 13.307], [4.296, 0.929, 19.318], [6.169, 6.096, 16.724], [8.926, 6.031, 7.906], [8.643, 1.626, 8.844], [3.774, 10.405, 6.622], [3.903, 2.958, 12.005], [8.091, 6.606, 11.434], [4.245, 7.67, 7.853], [7.83, 5.786, 5.541], [5.184, 8.554, 10.162], [1.404, 4.589, 6.405], [0.519, 6.93, 12.764], [0.197, 8.126, 11.679], [8.938, 6.659, 6.396], [8.978, 0.225, 6.624], [0.557, 4.241, 13.057], [2.813, 1.052, 8.703], [0.11, 5.408, 10.654], [2.155, 2.158, 9.653], [1.09, 1.338, 10.526], [4.053, 5.803, 11.275], [6.768, 7.35, 11.964], [8.029, 9.513, 7.182], [8.602, 6.745, 21.422], [10.371, 1.349, 24.882], [5.123, 9.182, 23.781], [1.624, 7.744, 25.306], [6.872, 1.347, 24.883], [5.137, 2.823, 19.952], [10.371, 6.598, 24.881], [1.727, 6.697, 21.109], [3.373, 8.066, 23.489], [8.621, 9.185, 23.784], [3.372, 6.595, 24.878], [5.127, 4.237, 21.643], [1.619, 5.303, 25.248], [1.622, 3.932, 23.78], [10.361, 5.61, 21.218], [8.617, 5.305, 25.255], [3.501, 0.208, 21.12], [6.881, 6.985, 19.578], [8.623, 2.498, 25.308], [3.351, 3.88, 19.788], [6.872, 2.818, 23.493], [1.21, 2.778, 15.151], [8.623, 7.747, 25.309], [5.121, 7.744, 25.307], [8.62, 3.935, 23.782], [1.919, 2.203, 18.007], [8.574, 8.247, 20.027], [5.433, 0.775, 17.577], [8.617, 1.562, 21.442], [3.372, 2.815, 23.488], [5.12, 2.494, 25.307], [5.24, 8.267, 19.886], [8.617, 0.056, 25.257], [10.36, 0.096, 23.297], [6.937, 9.477, 19.756], [4.938, 0.537, 15.63], [1.624, 2.494, 25.306], [3.367, 0.091, 23.296], [3.382, 5.412, 21.162], [8.762, 9.426, 21.67], [1.241, 5.472, 17.159], [8.568, 2.932, 19.862], [3.728, 0.501, 16.514], [1.824, 1.424, 21.079], [2.73, 2.711, 13.081], [1.622, 9.182, 23.78], [10.371, 8.07, 23.493], [6.867, 0.095, 23.297], [1.619, 0.053, 25.25], [5.122, 3.933, 23.78], [3.368, 5.341, 23.295], [5.02, 1.586, 21.566], [8.557, 4.102, 17.794], [6.872, 6.596, 24.882], [6.866, 5.344, 23.295], [6.804, 5.61, 21.143], [10.268, 1.842, 19.704], [3.61, 6.45, 18.902], [5.122, 0.053, 25.252], [6.52, 3.36, 15.217], [6.873, 8.069, 23.493], [6.943, 1.74, 19.407], [10.36, 5.345, 23.296], [1.48, 2.954, 19.849], [10.314, 0.399, 21.187], [10.372, 2.82, 23.493], [3.372, 1.346, 24.88], [1.438, 8.339, 19.936], [5.122, 5.302, 25.251], [3.49, 6.965, 15.999], [8.61, 4.229, 21.505], [1.543, 4.208, 21.635], [1.555, 9.473, 21.629], [5.112, 9.394, 21.611], [10.294, 9.525, 19.664], [4.967, 6.714, 21.2], [9.853, 1.726, 17.142], [0.938, 1.613, 16.6], [9.805, 5.687, 17.915], [7.3, 0.963, 16.474], [6.853, 0.454, 21.24], [7.026, 8.335, 15.331], [8.536, 7.547, 17.58], [3.33, 9.06, 19.781], [5.2, 2.784, 17.758], [6.682, 4.257, 19.64], [6.841, 7.729, 16.887], [10.271, 6.969, 19.539], [1.718, 8.155, 17.813], [2.975, 9.48, 14.849], [8.999, 2.357, 14.748], [7.404, 1.857, 14.931], [0.325, 1.589, 12.94], [2.583, 6.668, 17.414], [1.127, 10.466, 16.111], [5.616, 8.85, 17.71], [10.439, 4.367, 19.6], [6.6, 4.15, 17.253]]}, "run_times": ["melt and quench of 2 cells with the learned potential PET-MAD, 64 runs (170 atoms): 1,964 to 9,350 s each on 4 vCPUs (AMD EPYC, Intel Xeon).", "r²SCAN relaxation, 128 runs (170 atoms): 116 to 1,309 s each on 16 vCPUs (AMD EPYC, Intel Xeon).", "HSE06 single point, 4 runs (170 atoms): 805 to 995 s each on 16 vCPUs (Intel Xeon)."]}